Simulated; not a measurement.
{"formula": "GeIrSe", "space_group": "P2_1", "property": "band gap", "method": {"name": "HSE06, without phonons or spin–orbit coupling, but for the values that name the coupling", "program": "dft", "known_error": "In our tests on nine compounds of Pd, Pt or Ir without moments, none an oxide, fluoride or chloride, HSE06 missed the measured gap by 0.3 eV on average, either way."}, "notes": ["In our tests on eight semiconductors of Ru or Ir, HSE06's gaps were 0.3 eV wider than measured on average, and r²SCAN's were the nearer in six.", "HSE06's band edges were sought on its k-mesh, at points where the ground state's bands lie at or near their edges, and where its own levels pointed to a narrower gap. So a place that symmetry doesn't fix is usually taken from those bands, and is only rough.", "The change that spin–orbit coupling makes to the gap is from HSE06 made self-consistent with it.", "Coordinates of k are in the reciprocal axes of the conventional cell."], "values": {"band_gap_eV": 1.36, "gap_type": "indirect", "valence_top_at": "near k = (0.42, 0, 0.08)", "conduction_bottom_at": "zone-boundary point k = (0, 0, 0.5)", "least_direct_gap_eV": 1.52, "least_direct_gap_at": "near k = (0.27, 0.42, −0.56)", "band_gap_with_spin_orbit_eV": 1.26, "gap_type_with_spin_orbit": "direct, or nearly so", "least_direct_gap_with_spin_orbit_eV": 1.26}, "structure": {"cell": {"a": 6.167, "b": 6.13, "c": 6.267, "beta": 113.92}, "sites": [["Ge", "2a", 0.1481, 0, 0.1285], ["Ge", "2a", 0.345, 0.494, 0.4279], ["Ir", "2a", 0.2708, 0.139, 0.5432], ["Ir", "2a", 0.2771, 0.64, 0.0442], ["Se", "2a", 0.1539, 0.7529, 0.6243], ["Se", "2a", 0.3368, 0.2591, 0.9382]], "relaxed_in": "r²SCAN", "starting_structure": "a calculated one from the Alexandria database"}, "ground_state": {"method": "r²SCAN", "program": "dft", "energy_above_hull_meV_per_atom": 43, "band_gap_eV": 0.96, "band_gap_with_spin_orbit_eV": 0.82, "magnetic_order": "none"}, "notes_on_the_results": {"notes": ["The remaining notes are on the crystal's structure and ground state.", "The crystal lies 43 meV per atom above another structure of this formula, one built by analogy with a form of IrGeAs, in space group P2_1/c."]}, "run_times": {"this_property": ["HSE06 single point with band energies, 2 runs (12 atoms): 34 s (20 k-points, bands at 5 k-points) and 81 s (72 k-points, bands at 10 k-points) on 16 vCPUs (AMD EPYC).", "HSE06+SOC single point with band energies (12 atoms, 20 k-points, bands at 5 k-points): 3.2 min on 32 vCPUs (AMD EPYC).", "Together these used 2.2 vCPU-hours."]}}